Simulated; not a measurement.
{"formula": "Tl2Ag2PdO6", "space_group": "C2/m", "property": "orbital make-up of the electronic states", "method": {"name": "r²SCAN, with Löwdin's projections of the states", "program": "our DFT code", "known_error": "In our tests on 61 crystals, our DFT code and VASP agreed within 0.05 eV on a centre and 1 point on a share nine times in ten, but another choice of orbitals often changes a share by 10 to 60% of itself, and typically moves a centre by 0.1 eV, or by 0.3 for an early metal's d and 0.7 for a metal's p."}, "notes": ["Our DFT code projects the states on free atoms' orbitals, made orthogonal by Löwdin's method, and our own script averages over energy, so counts and shares are approximate.", "A shell's centre is the mean energy of the middle 80% of its filled states, over all its element's atoms, and its marks are the means around their 10% and 90% points. Its count includes its share of the bonds, so a formally empty shell has one too.", "What a shell has below the lowest energy that is counted, as in the 2s bands of N, O and F, is left out, so its count can be short.", "Energies are from the valence-band top, and states are counted down to −12 eV, or −17 for Tl 6s. A shell may have gaps between its marks, so its centre is a mean and needn't be a level. Weight in a distant band can pull a mark far out, and the centre too.", "The shares of the highest filled and the lowest empty state are means over any states that are degenerate with them. Those within 0.3 eV can differ, since a flatter band nearby can outweigh that state.", "The rest of the states lies in shells that aren't named, such as most elements' outer s, or in no orbital, as between the atoms. Most metals' empty p shells aren't projected on, so their neighbours' counts and shares take in part of that weight.", "These states are calculated without spin–orbit coupling, which would split Tl 6p.", "The remaining notes are on the crystal's structure and ground state.", "r²SCAN puts Cu's and Ag's filled d levels too high, so such a compound's gap is typically 0.8 to 1.5 eV too narrow, and can close."], "structure": {"cell": {"a": 5.766, "b": 9.875, "c": 6.081, "beta": 90.12}, "sites": [["Tl", "4g", 0, 0.3372, 0], ["Ag", "4h", 0, 0.1502, 0.5], ["Pd", "2a", 0, 0, 0], ["O", "4i", 0.2959, 0, 0.1704], ["O", "8j", 0.1368, 0.1504, 0.8202]], "relaxed_in": "r²SCAN", "starting_structure": "a calculated one from the Alexandria database"}, "values": {"filled_shells": {"Tl 6s": {"electrons_per_atom": 0.9, "centre_eV": -5.57, "lower_mark_eV": -6.9, "upper_mark_eV": -2.4}, "Tl 6p": {"electrons_per_atom": 0.7, "centre_eV": -3.73, "lower_mark_eV": -6.4, "upper_mark_eV": -1.2}, "Ag 4d": {"electrons_per_atom": 9.7, "centre_eV": -2.47, "lower_mark_eV": -4.1, "upper_mark_eV": -1.1}, "Pd 4d": {"electrons_per_atom": 7.9, "centre_eV": -4.08, "lower_mark_eV": -6.4, "upper_mark_eV": -1.3}, "O 2p": {"electrons_per_atom": 4.9, "centre_eV": -3.26, "lower_mark_eV": -6.3, "upper_mark_eV": -1.0}}, "shares_within_0.3_eV_of_the_valence_band_top_percent": {"Ag 4d": 45, "O 2p": 39, "Pd 4d": 2, "Tl 6p": 1, "the rest": 13}, "shares_within_0.3_eV_of_the_conduction_band_bottom_percent": {"O 2p": 31, "Tl 6s": 20, "Ag 4d": 9, "Pd 4d": 3, "Tl 6p": 1, "the rest": 35}, "shares_of_the_highest_filled_state_percent": {"Ag 4d": 45, "O 2p": 43, "Pd 4d": 1, "Tl 6p": 1, "the rest": 10}, "shares_of_the_lowest_empty_state_percent": {"O 2p": 31, "Tl 6s": 19, "Ag 4d": 12, "Pd 4d": 3, "the rest": 36}}, "ground_state": {"method": "r²SCAN", "program": "our DFT code", "energy_above_hull_meV_per_atom": 60, "magnetic_order": "none"}, "run_times": {"this_property": ["Our DFT code, r²SCAN single point with density of states (11 atoms, 180 k-points, 1,089-point k-mesh for the density of states): 48 s on 16 vCPUs (Intel Xeon)."]}}